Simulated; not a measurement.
{"formula": "Rb4Mg3MnF12", "space_group": "Im-3m", "property": "magnetic ordering temperature, exchange couplings and magnons", "method": {"name": "r²SCAN+U (U = 1.7 eV on Mn) fit to collinear orders' energies, with a classical Monte Carlo", "program": "The DFT code and UppASD 6.0.2", "known_error": "On oxides and fluorides with a U it was mostly too low, and came within a quarter of the measured ordering temperature for 7 of 9 in our first test but only 1 of 11 in a second, where it gave 0.1 to 2 times the measured one, and it was far too high for a ferromagnetic iodide."}, "notes": ["These values belong to the calculated collinear order, which may well not be the real one, and another order would have others.", "The couplings are from the energies of collinear orders, with the relaxed crystal held. 4 runs were made, in cells of up to 40 atoms. The k-meshes have 18 to 27 points.", "The remaining notes are on the crystal's structure and ground state.", "In our tests on five chlorides and bromides, the gap in r²SCAN with a U was up to 1.5 eV too narrow. We have tested no fluoride, whose gap may be several eV too narrow.", "r²SCAN+U can choose the wrong magnetic order, or give one to a crystal that really has none."], "caution": "The crystal's structure or ground state is in some doubt; see the notes after the results.", "structure": {"cell": {"a": 8.209}, "sites": [["Rb", "8c", 0.25, 0.25, 0.25], ["Mg", "6b", 0, 0.5, 0.5], ["Mn", "2a", 0, 0, 0], ["F", "12d", 0.25, 0, 0.5], ["F", "12e", 0.2586, 0, 0]], "relaxed_in": "r²SCAN+U (U = 1.7 eV on Mn)", "starting_structure": "a calculated one from the Alexandria database"}, "values": {"curie_temperature_K": null}, "ground_state": {"method": "r²SCAN+U", "program": "dft", "energy_above_hull_meV_per_atom": 2, "magnetic_order": "ferromagnetic", "kind_of_order_is_decided_in_this_method": false}, "notes_on_the_results": {"notes": ["They are fitted to E = −Σ J e·e over pairs of unit vectors, so a positive J favours parallel spins. There are 2 couplings, out to 8.2 Å, which take in those of longer bonds. They have as many terms as there are energies, so nothing tests the fit. The spins are Mn 5.0 μB, by the orders' net moments.", "No coupling reaches 0.01 meV, so its spins are as good as free, and there are no values.", "The remaining notes are on the crystal's structure and ground state.", "The magnetic order is undecided, since the lowest states are too close to rank with confidence. The spins lie 7.1 Å or more apart and hardly couple, so they would be paramagnetic at all but the lowest temperatures.", "The gap depends on the order: in r²SCAN+U and on the same k-points, another state, with opposed spins and no net moment, has a gap that is 0.16 eV wider."]}, "run_times": {"this_property": ["r²SCAN+U single point, 2 runs (40 atoms, 18 k-points, spin-polarised): 8 to 15 s each on 16 vCPUs (Intel Xeon).", "r²SCAN+U single point, 2 runs (40 atoms, 3×3×3 k-mesh, spin-polarised): 23 to 25 s each on 4 vCPUs (Intel Xeon).", "Together these used 9.3 vCPU-minutes."]}}